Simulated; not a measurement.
{"formula": "CePdAl3", "space_group": "I4mm", "property": "altermagnetism and spin splitting", "method": {"name": "r²SCAN", "program": "dft", "known_error": "Its classing of a given order agreed with a second analysis for all 137 antiferromagnets in our tests, so it is as sure as the calculated order and structure."}, "notes": ["In the calculated order, spins are opposed in half of the Ce–Ce pairs at 4.31 Å and in all at 6.10 Å. The real crystal's pattern can be another.", "The remaining notes are on the crystal's structure and ground state.", "r²SCAN leaves the 4f electron of trivalent Ce at the Fermi level, which can make an insulator a metal. A partly filled 4f shell has several states in r²SCAN, and a calculation can end in one that is up to 0.1 eV per atom above the lowest.", "r²SCAN can give a metal moments that are too large, or that the real one lacks, and can choose the wrong order."], "caution": "The crystal's structure or ground state is in some doubt; see the notes after the results.", "structure": {"cell": {"a": 4.311, "c": 10.708}, "sites": [["Ce", "2a", 0, 0, 0], ["Pd", "2a", 0, 0, 0.3574], ["Al", "2a", 0, 0, 0.5865], ["Al", "4b", 0, 0.5, 0.2415]], "relaxed_in": "r²SCAN", "starting_structure": "a calculated one from the Open Quantum Materials Database"}, "values": {"is_altermagnet": false, "largest_spin_moment_within_a_sphere_μB": 0.91}, "measured": ["Measured on CePdAl3 (orthorhombic, Cmcm): ordered moment 1.672 μB (single crystal, for Ce, 2.4 K, single-crystal neutron diffraction)."], "ground_state": {"method": "r²SCAN", "program": "dft", "energy_above_hull_meV_per_atom": 0, "magnetic_order": "antiferromagnetic", "kind_of_order_is_decided_in_this_method": false}, "notes_on_the_results": {"notes": ["It isn't an altermagnet, since a translation takes one spin's atoms to the other's, which makes the two spins' bands the same at every k-point. None of the orders that were searched is one.", "The remaining notes are on the crystal's structure and ground state.", "The magnetic order is undecided, since the lowest states are too close to rank with confidence."]}}